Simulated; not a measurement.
{"material": "amorphous La₀.₉Sc₀.₁O₁.₅ on Ga₂AsP", "family": "amorphous insulators on silicon, germanium and other cubic channels", "design": {"channel": "Ga2AsP", "host": "La", "guest": "Sc", "share": 0.1, "nitrogen": 0}, "what": "one periodic stack of amorphous La₀.₉Sc₀.₁O₁.₅ and Ga₂AsP(001), with two interfaces", "formula": "Ga48La40Sc4As20O78P20", "method": "A stack is periodic, with two abrupt interfaces on Ga₂AsP(001), and has no native oxide, interlayer, hydrogen or fixed charge. Both of the channel's faces end in Ga. The insulator has just enough extra anions to take the electrons of the faces' cut bonds. The channel is an unstrained, ordered cell of eight atoms, and not a random alloy. The insulator was melted and quenched between the faces by the learned potential PET-MAD, with every mass set to 25 u, under restraints that keep the channel whole, its back bonds free of anions, the anions apart and the film unpolarised. Then r²SCAN relaxed it for up to about eight steps at one k-point, with the channel's inner planes held, and lined up the two sides by the potentials at their atoms. The insulator's edges are medians over 6 cells of the glass alone, which PET-MAD quenched and r²SCAN relaxed. They are from PBE0 with 1/ε∞ of exact exchange, in one snapshot of PET-MAD's zero-point and 300 K vibrations. The channel's edges are HSE06's at r²SCAN's lattice, with the valence edge raised as spin–orbit coupling raises r²SCAN's. The code is our DFT code, but for the channel's lattice and spin–orbit shift and the glass's ε∞, which are VASP's.", "check_against_measurements": {"summary": "This method failed its check, against internal photoemission from one group on 12 channels and photoemission from seven groups on silicon. Between channels, a change in the insulator's conduction edge over the channel's valence edge was 0.68 eV off (root mean square), where 0.5 was allowed and predicting no change gives 0.70. A change of insulator was 0.69 eV off for electrons, against 0.64, and 0.87 for holes, against 0.92. Without silica, both were about twice as far off as predicting no change. Against internal photoemission, the conduction edges of insulators other than silica lay 0.5 eV too low on silicon, on average, and 0.5 eV too high on germanium. Barriers for holes were 0.7 eV too high on average, and Al₂O₃'s and HfO₂'s on silicon 0.9 to 2.3 eV too high. Nine of the alloy channels weren't compared, SiGe among them. The channel's gap, which the barrier for electrons subtracts, is unchecked, as are the density, the permittivity and the bonds.", "properties": {}}, "caveats": ["The potential feels no long-range field, and it sets where the ions near the interface end up, and so the interface's dipole. Melting eight pairs again in r²SCAN moved their mean barriers by up to 0.7 eV, and the standard errors leave that out.", "A stack has a gap if r²SCAN gives it over 0.3 eV at its one k-point. The others are averaged in, and the mean is unsound if they are the majority.", "By our own rule, a cell is partly crystallised if its cations' strongest Bragg peak is over half a perfect crystal's. Glassy ones have 0.15 to 0.4 of it, and some lie between.", "The hybrid's gaps of these glasses can miss those of real films by about 2 eV either way. Silica's is 9.9 eV against a measured 8.9 (Afanas'ev and Stesmans, 2000)."], "this_stack": {"electron_barrier_ev": 1.504, "hole_barrier_ev": 1.673, "r2scan_gap_at_one_k_point_ev": 1.962}, "mean_of_all_stacks": {"electron_barrier_ev": 1.452, "hole_barrier_ev": 1.725, "percent_with_a_gap": 90.0}, "partly_crystallised": false, "strongest_bragg_peak_of_the_cations": 0.227, "mean_atom_of_the_channel_faces": {"bonds_to_insulator_anions": 1.875, "bonds_to_insulator_cations": 0.062, "bonds_along_the_face": 0.0, "share_with_under_four_bonds": 0.125}, "largest_force_left_ev_angstrom": 0.598, "quench_ps": 13.8, "structure_from_learned_potential": {"lattice_angstrom": [[11.115, 0.0, 0.0], [0.0, 11.115, 0.0], [0.0, 0.0, 33.294]], "sites_fractional": [["Ga", 0.9809, 0.9883, 0.4179], ["Ga", 0.297, 0.2983, 0.4192], ["Ga", 0.0201, 0.4925, 0.417], ["Ga", 0.2216, 0.7296, 0.4144], ["Ga", 0.5137, 0.0138, 0.4186], ["Ga", 0.7032, 0.2486, 0.4214], ["Ga", 0.4519, 0.4612, 0.4144], ["Ga", 0.7622, 0.7732, 0.415], ["P", 0.1354, 0.3702, 0.3755], ["As", 0.3688, 0.1245, 0.3782], ["P", 0.1178, 0.8772, 0.3762], ["As", 0.3753, 0.6291, 0.3751], ["P", 0.6133, 0.3783, 0.3746], ["As", 0.8657, 0.1379, 0.3804], ["P", 0.6263, 0.8824, 0.3747], ["As", 0.8743, 0.6185, 0.3775], ["Ga", 0.0042, 0.2506, 0.3358], ["Ga", 0.2444, 0.0004, 0.3352], ["Ga", 0.0004, 0.7461, 0.3347], ["Ga", 0.2456, 0.5012, 0.3335], ["Ga", 0.4997, 0.2436, 0.3343], ["Ga", 0.7485, 0.0068, 0.3345], ["Ga", 0.5074, 0.7537, 0.334], ["Ga", 0.7439, 0.4998, 0.3348], ["P", 0.125, 0.125, 0.2921], ["As", 0.375, 0.375, 0.2921], ["P", 0.125, 0.625, 0.2921], ["As", 0.375, 0.875, 0.2921], ["P", 0.625, 0.125, 0.2921], ["As", 0.875, 0.375, 0.2921], ["P", 0.625, 0.625, 0.2921], ["As", 0.875, 0.875, 0.2921], ["Ga", 0.0044, 0.0, 0.2504], ["Ga", 0.2456, 0.25, 0.2504], ["Ga", 0.0044, 0.5, 0.2504], ["Ga", 0.2456, 0.75, 0.2504], ["Ga", 0.5044, 0.0, 0.2504], ["Ga", 0.7456, 0.25, 0.2504], ["Ga", 0.5044, 0.5, 0.2504], ["Ga", 0.7456, 0.75, 0.2504], ["P", 0.125, 0.375, 0.2087], ["As", 0.375, 0.125, 0.2087], ["P", 0.125, 0.875, 0.2087], ["As", 0.375, 0.625, 0.2087], ["P", 0.625, 0.375, 0.2087], ["As", 0.875, 0.125, 0.2087], ["P", 0.625, 0.875, 0.2087], ["As", 0.875, 0.625, 0.2087], ["Ga", 0.0044, 0.25, 0.1669], ["Ga", 0.2456, 0.0, 0.1669], ["Ga", 0.0044, 0.75, 0.1669], ["Ga", 0.2456, 0.5, 0.1669], ["Ga", 0.5044, 0.25, 0.1669], ["Ga", 0.7456, 0.0, 0.1669], ["Ga", 0.5044, 0.75, 0.1669], ["Ga", 0.7456, 0.5, 0.1669], ["P", 0.125, 0.125, 0.1252], ["As", 0.375, 0.375, 0.1252], ["P", 0.125, 0.625, 0.1252], ["As", 0.375, 0.875, 0.1252], ["P", 0.625, 0.125, 0.1252], ["As", 0.875, 0.375, 0.1252], ["P", 0.625, 0.625, 0.1252], ["As", 0.875, 0.875, 0.1252], ["Ga", 0.0092, 0.9952, 0.0814], ["Ga", 0.2474, 0.2484, 0.0823], ["Ga", 0.0016, 0.5036, 0.083], ["Ga", 0.249, 0.7465, 0.0834], ["Ga", 0.4995, 0.0033, 0.0844], ["Ga", 0.7518, 0.2478, 0.0815], ["Ga", 0.5092, 0.4955, 0.0819], ["Ga", 0.7492, 0.7464, 0.0826], ["P", 0.1255, 0.3791, 0.0436], ["As", 0.3809, 0.1283, 0.0387], ["P", 0.1358, 0.8696, 0.0393], ["As", 0.3745, 0.6181, 0.0422], ["P", 0.6344, 0.3761, 0.0376], ["As", 0.8791, 0.117, 0.0388], ["P", 0.6205, 0.8737, 0.0455], ["As", 0.8817, 0.6289, 0.0372], ["Ga", 0.9959, 0.2699, 0.0022], ["Ga", 0.2838, 0.9704, 0.9982], ["Ga", 0.0402, 0.728, 0.994], ["Ga", 0.2336, 0.506, 0.9985], ["Ga", 0.5565, 0.2073, 0.0], ["Ga", 0.6969, 0.031, 0.0056], ["Ga", 0.4886, 0.7632, 0.0041], ["Ga", 0.7834, 0.4792, 0.9938], ["La", 0.1808, 0.8333, 0.8038], ["La", 0.9192, 0.2268, 0.4956], ["O", 0.4106, 0.1713, 0.6482], ["O", 0.113, 0.6178, 0.4358], ["La", 0.6671, 0.4952, 0.7276], ["La", 0.5225, 0.1997, 0.7107], ["O", 0.0707, 0.221, 0.9558], ["O", 0.9248, 0.4109, 0.7055], ["O", 0.5443, 0.8777, 0.7983], ["La", 0.9037, 0.2037, 0.6943], ["O", 0.0955, 0.0586, 0.8725], ["La", 0.7662, 0.5562, 0.8479], ["O", 0.8011, 0.8888, 0.8803], ["O", 0.9641, 0.8119, 0.9544], ["O", 0.5758, 0.0663, 0.5915], ["O", 0.4782, 0.9308, 0.4641], ["O", 0.8106, 0.2101, 0.6316], ["O", 0.3268, 0.4172, 0.9647], ["La", 0.1687, 0.7357, 0.6901], ["O", 0.2642, 0.4067, 0.8099], ["La", 0.947, 0.3343, 0.9034], ["O", 0.7061, 0.2838, 0.7222], ["O", 0.3089, 0.9755, 0.5723], ["O", 0.7362, 0.7768, 0.7356], ["O", 0.8677, 0.8325, 0.578], ["O", 0.7261, 0.5672, 0.5522], ["O", 0.8735, 0.1037, 0.763], ["O", 0.1642, 0.5115, 0.7008], ["O", 0.1384, 0.6136, 0.9721], ["La", 0.1775, 0.5502, 0.8627], ["O", 0.9556, 0.4137, 0.4592], ["O", 0.533, 0.2284, 0.7851], ["O", 0.7157, 0.9553, 0.9571], ["O", 0.1141, 0.8885, 0.7352], ["O", 0.2279, 0.0351, 0.9518], ["La", 0.4179, 0.7724, 0.9052], ["O", 0.6167, 0.6298, 0.6795], ["O", 0.0267, 0.0501, 0.4666], ["O", 0.6741, 0.3777, 0.857], ["O", 0.4111, 0.5295, 0.8865], ["La", 0.9088, 0.8956, 0.5097], ["O", 0.567, 0.3338, 0.5648], ["Sc", 0.1201, 0.6905, 0.4948], ["La", 0.9946, 0.5282, 0.7586], ["O", 0.5457, 0.7957, 0.5374], ["O", 0.2541, 0.7502, 0.8655], ["La", 0.5046, 0.3097, 0.4942], ["O", 0.0705, 0.4004, 0.6232], ["O", 0.7913, 0.0642, 0.5302], ["Sc", 0.9998, 0.516, 0.6619], ["O", 0.0915, 0.1915, 0.5335], ["La", 0.1677, 0.2185, 0.8289], ["La", 0.7615, 0.3749, 0.5921], ["La", 0.7839, 0.533, 0.4866], ["O", 0.886, 0.3642, 0.9759], ["O", 0.8583, 0.9657, 0.6749], ["La", 0.3226, 0.5199, 0.7515], ["O", 0.721, 0.3227, 0.4712], ["O", 0.5954, 0.1398, 0.4439], ["O", 0.5475, 0.6882, 0.9587], ["O", 0.6315, 0.7097, 0.8749], ["La", 0.2313, 0.0625, 0.5108], ["O", 0.3706, 0.212, 0.8627], ["O", 0.9357, 0.6787, 0.5025], ["La", 0.7542, 0.2526, 0.7957], ["O", 0.6888, 0.0789, 0.838], ["O", 0.4335, 0.1478, 0.5287], ["La", 0.5745, 0.6794, 0.5944], ["Sc", 0.4496, 0.2122, 0.5872], ["O", 0.8381, 0.55, 0.6317], ["O", 0.1103, 0.8554, 0.5238], ["O", 0.2655, 0.0485, 0.7887], ["O", 0.5241, 0.5278, 0.777], ["O", 0.406, 0.368, 0.7085], ["La", 0.4399, 0.9503, 0.6328], ["La", 0.7915, 0.7438, 0.6685], ["O", 0.869, 0.8792, 0.4377], ["La", 0.909, 0.0351, 0.8416], ["La", 0.9336, 0.6389, 0.5739], ["La", 0.7621, 0.7616, 0.936], ["O", 0.9627, 0.6697, 0.7096], ["O", 0.1512, 0.6019, 0.544], ["La", 0.9027, 0.9025, 0.7436], ["O", 0.0674, 0.6772, 0.6297], ["O", 0.9511, 0.2545, 0.8323], ["La", 0.0254, 0.0151, 0.9366], ["O", 0.7351, 0.5326, 0.9437], ["O", 0.2415, 0.9057, 0.6578], ["La", 0.5806, 0.0002, 0.5238], ["O", 0.959, 0.5288, 0.8685], ["O", 0.6856, 0.7044, 0.4573], ["O", 0.464, 0.9894, 0.7094], ["O", 0.5208, 0.9455, 0.8823], ["La", 0.4691, 0.3912, 0.8333], ["O", 0.2739, 0.7594, 0.4659], ["O", 0.1518, 0.3439, 0.8872], ["La", 0.2818, 0.2345, 0.931], ["La", 0.6607, 0.1015, 0.9099], ["La", 0.2473, 0.3284, 0.6597], ["La", 0.2407, 0.035, 0.7143], ["La", 0.7779, 0.011, 0.6095], ["O", 0.3858, 0.86, 0.9753], ["La", 0.4587, 0.0641, 0.8189], ["O", 0.124, 0.1907, 0.6939], ["O", 0.3918, 0.7393, 0.6113], ["O", 0.9068, 0.3855, 0.5443], ["La", 0.4815, 0.7222, 0.4771], ["Sc", 0.649, 0.8696, 0.848], ["O", 0.8618, 0.1389, 0.908], ["La", 0.2105, 0.8002, 0.5868], ["O", 0.6397, 0.8459, 0.6292], ["O", 0.5246, 0.2506, 0.9467], ["O", 0.2927, 0.2548, 0.4716], ["O", 0.5025, 0.5069, 0.4659], ["La", 0.5226, 0.4762, 0.9411], ["O", 0.3331, 0.7265, 0.7376], ["O", 0.8024, 0.4845, 0.7838], ["O", 0.9814, 0.8649, 0.8076], ["La", 0.1341, 0.3829, 0.5575], ["O", 0.3014, 0.3188, 0.5902], ["O", 0.148, 0.6247, 0.794], ["La", 0.5287, 0.8013, 0.7353]]}, "structure_after_r2scan": {"lattice_angstrom": [[11.115, 0.0, 0.0], [0.0, 11.115, 0.0], [0.0, 0.0, 33.294]], "sites_fractional": [["Ga", 0.9717, 0.9837, 0.4198], ["Ga", 0.2607, 0.2518, 0.415], ["Ga", 0.0187, 0.4961, 0.4193], ["Ga", 0.2185, 0.736, 0.4141], ["Ga", 0.525, 0.0106, 0.4215], ["Ga", 0.7123, 0.2501, 0.4213], ["Ga", 0.529, 0.5211, 0.4148], ["Ga", 0.7584, 0.7624, 0.4134], ["P", 0.1322, 0.3722, 0.3761], ["As", 0.3761, 0.1114, 0.3765], ["P", 0.1132, 0.8789, 0.376], ["As", 0.3788, 0.6336, 0.3759], ["P", 0.6236, 0.3802, 0.3737], ["As", 0.8663, 0.136, 0.3804], ["P", 0.628, 0.8826, 0.3746], ["As", 0.8802, 0.6181, 0.3764], ["Ga", 0.0033, 0.2486, 0.3355], ["Ga", 0.2409, 0.9969, 0.3341], ["Ga", 0.0018, 0.747, 0.3341], ["Ga", 0.2497, 0.5011, 0.3343], ["Ga", 0.4995, 0.2462, 0.3343], ["Ga", 0.749, 0.0069, 0.3344], ["Ga", 0.5083, 0.7561, 0.3336], ["Ga", 0.7492, 0.5038, 0.3334], ["P", 0.125, 0.125, 0.2921], ["As", 0.375, 0.375, 0.2921], ["P", 0.125, 0.625, 0.2921], ["As", 0.375, 0.875, 0.2921], ["P", 0.625, 0.125, 0.2921], ["As", 0.875, 0.375, 0.2921], ["P", 0.625, 0.625, 0.2921], ["As", 0.875, 0.875, 0.2921], ["Ga", 0.0044, 0.0, 0.2504], ["Ga", 0.2456, 0.25, 0.2504], ["Ga", 0.0044, 0.5, 0.2504], ["Ga", 0.2456, 0.75, 0.2504], ["Ga", 0.5044, 0.0, 0.2504], ["Ga", 0.7456, 0.25, 0.2504], ["Ga", 0.5044, 0.5, 0.2504], ["Ga", 0.7456, 0.75, 0.2504], ["P", 0.125, 0.375, 0.2087], ["As", 0.375, 0.125, 0.2087], ["P", 0.125, 0.875, 0.2087], ["As", 0.375, 0.625, 0.2087], ["P", 0.625, 0.375, 0.2087], ["As", 0.875, 0.125, 0.2087], ["P", 0.625, 0.875, 0.2087], ["As", 0.875, 0.625, 0.2087], ["Ga", 0.0044, 0.25, 0.1669], ["Ga", 0.2456, 0.0, 0.1669], ["Ga", 0.0044, 0.75, 0.1669], ["Ga", 0.2456, 0.5, 0.1669], ["Ga", 0.5044, 0.25, 0.1669], ["Ga", 0.7456, 0.0, 0.1669], ["Ga", 0.5044, 0.75, 0.1669], ["Ga", 0.7456, 0.5, 0.1669], ["P", 0.125, 0.125, 0.1252], ["As", 0.375, 0.375, 0.1252], ["P", 0.125, 0.625, 0.1252], ["As", 0.375, 0.875, 0.1252], ["P", 0.625, 0.125, 0.1252], ["As", 0.875, 0.375, 0.1252], ["P", 0.625, 0.625, 0.1252], ["As", 0.875, 0.875, 0.1252], ["Ga", 0.0125, 0.9925, 0.0825], ["Ga", 0.2479, 0.2445, 0.0831], ["Ga", 0.004, 0.5011, 0.0835], ["Ga", 0.2473, 0.7483, 0.0838], ["Ga", 0.5022, 0.0033, 0.0844], ["Ga", 0.7447, 0.2508, 0.0821], ["Ga", 0.5102, 0.4981, 0.0833], ["Ga", 0.7532, 0.7405, 0.0838], ["P", 0.1269, 0.374, 0.0446], ["As", 0.3763, 0.1217, 0.0385], ["P", 0.1358, 0.8685, 0.0388], ["As", 0.3764, 0.6206, 0.0445], ["P", 0.6322, 0.3833, 0.0378], ["As", 0.8839, 0.1237, 0.0417], ["P", 0.6183, 0.8629, 0.0471], ["As", 0.8874, 0.6273, 0.0378], ["Ga", 0.0011, 0.2686, 0.0011], ["Ga", 0.2808, 0.9652, 0.9954], ["Ga", 0.0502, 0.7188, 0.9937], ["Ga", 0.2479, 0.4969, 0.0028], ["Ga", 0.4813, 0.2791, 0.0008], ["Ga", 0.7424, 0.99, 0.0131], ["Ga", 0.4873, 0.756, 0.0025], ["Ga", 0.7903, 0.4817, 0.9938], ["La", 0.167, 0.8403, 0.8011], ["La", 0.9149, 0.2323, 0.5016], ["O", 0.4145, 0.187, 0.6526], ["O", 0.1166, 0.6199, 0.4357], ["La", 0.6284, 0.5004, 0.725], ["La", 0.533, 0.2033, 0.7116], ["O", 0.0754, 0.213, 0.9562], ["O", 0.9431, 0.4488, 0.713], ["O", 0.5597, 0.8856, 0.8017], ["La", 0.9245, 0.25, 0.6947], ["O", 0.0921, 0.0503, 0.868], ["La", 0.7644, 0.5559, 0.8542], ["O", 0.8089, 0.8893, 0.8839], ["O", 0.9674, 0.806, 0.9564], ["O", 0.5732, 0.0802, 0.5982], ["O", 0.4958, 0.9301, 0.4679], ["O", 0.8253, 0.2236, 0.6344], ["O", 0.3596, 0.3883, 0.9782], ["La", 0.1782, 0.7655, 0.6858], ["O", 0.2617, 0.4141, 0.8119], ["La", 0.9521, 0.3296, 0.9041], ["O", 0.7142, 0.2992, 0.7219], ["O", 0.3403, 0.9585, 0.5655], ["O", 0.7141, 0.7112, 0.7303], ["O", 0.8697, 0.8527, 0.5787], ["O", 0.7283, 0.5821, 0.5573], ["O", 0.877, 0.1143, 0.7606], ["O", 0.1929, 0.5437, 0.6926], ["O", 0.1523, 0.6019, 0.9739], ["La", 0.1695, 0.5534, 0.8609], ["O", 0.9566, 0.4195, 0.4618], ["O", 0.5399, 0.2401, 0.7868], ["O", 0.7188, 0.9658, 0.9614], ["O", 0.1034, 0.9181, 0.7335], ["O", 0.2313, 0.0278, 0.9478], ["La", 0.4127, 0.7692, 0.9033], ["O", 0.6235, 0.5684, 0.6577], ["O", 0.0222, 0.055, 0.4669], ["O", 0.6434, 0.3983, 0.8729], ["O", 0.4015, 0.5361, 0.8881], ["La", 0.9015, 0.9083, 0.5113], ["O", 0.5719, 0.3454, 0.5651], ["Sc", 0.1124, 0.7003, 0.4939], ["La", 0.9364, 0.5946, 0.7606], ["O", 0.5032, 0.7663, 0.5385], ["O", 0.2518, 0.7535, 0.8618], ["La", 0.5101, 0.3004, 0.4941], ["O", 0.0751, 0.396, 0.6314], ["O", 0.7896, 0.0723, 0.5329], ["Sc", 0.0222, 0.5389, 0.664], ["O", 0.0988, 0.2034, 0.5354], ["La", 0.1644, 0.2237, 0.8264], ["La", 0.7585, 0.3978, 0.5999], ["La", 0.7884, 0.5298, 0.4932], ["O", 0.8843, 0.3585, 0.9769], ["O", 0.8232, 0.9472, 0.6724], ["La", 0.292, 0.5378, 0.7536], ["O", 0.7252, 0.3241, 0.4709], ["O", 0.5903, 0.1521, 0.4396], ["O", 0.5512, 0.6838, 0.9582], ["O", 0.6318, 0.7124, 0.8774], ["La", 0.2269, 0.065, 0.5119], ["O", 0.3727, 0.2187, 0.8621], ["O", 0.9296, 0.687, 0.5019], ["La", 0.7609, 0.2625, 0.7928], ["O", 0.6908, 0.0827, 0.8408], ["O", 0.4248, 0.1591, 0.5334], ["La", 0.5388, 0.6502, 0.5984], ["Sc", 0.4557, 0.2307, 0.5902], ["O", 0.867, 0.5577, 0.6319], ["O", 0.107, 0.8637, 0.5246], ["O", 0.2683, 0.0557, 0.7914], ["O", 0.4917, 0.5685, 0.7747], ["O", 0.4296, 0.3852, 0.7138], ["La", 0.4445, 0.9525, 0.6395], ["La", 0.7728, 0.7323, 0.6629], ["O", 0.857, 0.8734, 0.4388], ["La", 0.9039, 0.0338, 0.838], ["La", 0.9349, 0.6602, 0.575], ["La", 0.7624, 0.7632, 0.9377], ["O", 0.969, 0.7042, 0.7033], ["O", 0.1575, 0.61, 0.5414], ["La", 0.8964, 0.9181, 0.7358], ["O", 0.0855, 0.6867, 0.626], ["O", 0.9479, 0.2547, 0.8338], ["La", 0.0245, 0.0071, 0.9322], ["O", 0.75, 0.5405, 0.9436], ["O", 0.2409, 0.9436, 0.6575], ["La", 0.5421, 0.9773, 0.5377], ["O", 0.9572, 0.5264, 0.8716], ["O", 0.6598, 0.6598, 0.4438], ["O", 0.4696, 0.9898, 0.7135], ["O", 0.5229, 0.9482, 0.885], ["La", 0.4655, 0.4046, 0.8297], ["O", 0.265, 0.7789, 0.4647], ["O", 0.1539, 0.3406, 0.8878], ["La", 0.2843, 0.2266, 0.9274], ["La", 0.6621, 0.11, 0.9118], ["La", 0.2675, 0.3526, 0.6632], ["La", 0.2445, 0.0574, 0.7173], ["La", 0.7799, 0.0278, 0.61], ["O", 0.3833, 0.8526, 0.9749], ["La", 0.4634, 0.0719, 0.8204], ["O", 0.1404, 0.2259, 0.7032], ["O", 0.3725, 0.7409, 0.6275], ["O", 0.902, 0.3972, 0.5468], ["La", 0.4632, 0.7204, 0.4764], ["Sc", 0.6536, 0.8757, 0.8524], ["O", 0.8647, 0.136, 0.9085], ["La", 0.2258, 0.7925, 0.5824], ["O", 0.6206, 0.8286, 0.623], ["O", 0.5279, 0.2449, 0.949], ["O", 0.301, 0.2427, 0.4658], ["O", 0.482, 0.4955, 0.4659], ["La", 0.5436, 0.4759, 0.9327], ["O", 0.3083, 0.7546, 0.7466], ["O", 0.767, 0.4818, 0.7896], ["O", 0.9533, 0.8517, 0.8006], ["La", 0.1311, 0.3931, 0.5648], ["O", 0.3122, 0.3466, 0.5934], ["O", 0.1207, 0.6256, 0.794], ["La", 0.5145, 0.7956, 0.7458]]}, "definitions": "The barrier for holes is the channel's valence edge less the insulator's, and that for electrons is the insulator's conduction edge less the channel's. By our own rule, the glass's valence edge passes over one filled level for every 20 anions, which in oxides usually puts it 0.2 to 0.7 eV under the highest, and with nitrogen can put it further. Its conduction edge passes over up to as many empty levels that are spread over fewer than ten atoms.", "run_times": ["r²SCAN and HSE06 on the channel's crystal in our DFT code (8 atoms): 49 s on 16 vCPUs (AMD EPYC).", "melt, quench and vibrations of the glass with PET-MAD, 6 runs (95 atoms): 1,626 to 1,825 s each on 4 vCPUs (AMD EPYC).", "r²SCAN relaxation of the glass in our DFT code, 6 runs (95 atoms): 167 to 710 s each on 16 vCPUs (AMD EPYC, Intel Xeon).", "levels of the glass in our DFT code, once with HSE06 and twice with dielectric-dependent PBE0, 6 runs (95 atoms): 281 to 521 s each on 16 vCPUs (AMD EPYC).", "melt and quench of the insulator on the channel with PET-MAD, 10 runs (210 atoms): 858 to 1,467 s each on 16 vCPUs (AMD EPYC).", "r²SCAN relaxation of the stack in our DFT code, 10 runs (210 atoms): 253 to 633 s each on 16 vCPUs (AMD EPYC, Intel Xeon)."]}